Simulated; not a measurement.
{"formula": "Cr5B3", "space_group": "I4/mcm", "property": "surface energy and work function", "of": {"face": "(1 1 0)", "terminations": ["2 Cr, with Cr2B2 at 0.60 Å beneath it as cut", "B, with Cr4B2 at 0.90 Å beneath it as cut"]}, "method": {"name": "r²SCAN on a slab", "program": "dft", "known_error": "In our r²SCAN tests, work functions were 0.2 eV too low on average and up to 0.7 (37 faces of 16 crystals), and five elements' mean surface energies within 21% of measurement; compounds' are untested."}, "notes": ["The slab has no spin, so any moment that Cr would take up at the face is left out.", "The surface stress is rough: in our test on one face of a metal, it went from 0.8 to 1.9 N/m with the mesh and the thickness.", "The cut breaks 47.7 Cr–Cr (2.47 to 2.84 Å) and 37.1 Cr–B (2.15 to 2.25 Å) bonds per nm², for the two new faces together.", "The slab's two sides differ, so its energy and stress are their means, and any pair of numbers is in the order of the terminations.", "The slab is bare and stoichiometric. A learned potential (PET-OMat) chose its cut and starting positions, from which r²SCAN relaxed it, with its middle held. A reconstruction may have been missed, and no other thickness was tried.", "The remaining notes are on the crystal's structure and ground state.", "r²SCAN puts the magnetic metals Cr, Fe and Co too low in energy beside many of their compounds, so one that has been made can seem unstable, most of all where that element is among its competing phases."], "values": {"mean_surface_energy_J_per_m2": 3.88, "work_function_eV": [4.48, 5.03], "mean_tensile_surface_stress_averaged_over_directions_N_per_m": 3.2, "outer_atoms_move_out_from_slab_middle_A": [{"Cr": -0.21}, {"B": -0.15}]}, "measured": ["Measured on Cr5B3 (I4/mcm): work function 2.74 eV (298 K).", "Measured on Cr5B3 (I4/mcm): work function 2.72 eV (thermionic emission).", "Measured on Cr5B3 (I4/mcm): work function 2.72 eV (extrapolated to 0 K from linear high-temperature dependence)."], "structure": {"cell": {"a": 5.41, "c": 9.862}, "sites": [["Cr", "4c", 0, 0, 0], ["Cr", "16l", 0.1714, 0.6714, 0.1459], ["B", "4a", 0, 0, 0.25], ["B", "8h", 0.382, 0.882, 0]], "relaxed_in": "r²SCAN", "starting_structure": "a calculated one from the Materials Project", "slab": {"atoms": 48, "thickness_A": 11.5, "surface_cell": {"a": 6.24, "b": 6.24, "gamma": 104.4}}}, "ground_state": {"method": "r²SCAN", "program": "dft", "energy_above_hull_meV_per_atom": 39, "magnetic_order": "none"}, "notes_on_the_results": {"notes": ["Another cut of this face gives 3.94 J/m², as the mean of its two sides."]}, "run_times": {"this_property": ["The learned potential PET-OMat, first guess at the structure, which DFT may not use (16 atoms): 8 s on 4 vCPUs (Intel Xeon).", "The learned potential PET-OMat, screening and relaxations of candidate slabs, 4 runs (at most 112 atoms): from 46 s (1 face) to 1.9 min (13 faces) on 16 vCPUs, summing to 4.7 min.", "r²SCAN relaxation in a fixed cell, 6 runs (cell with vacuum): from 2.0 min (48 atoms, 49 k-points, 5 steps) to 32 min (96 atoms, 28 k-points, 7 steps) on 16 vCPUs (AMD EPYC), summing to 78 min.", "r²SCAN single point, 12 runs: from 19 s (16 atoms, 1,377 k-points) to 13 min (96 atoms, 45 k-points, cell with vacuum) on 16 vCPUs, summing to 43 min.", "Together these used 34 vCPU-hours.", "These runs were for 6 cuts of its faces together."]}}